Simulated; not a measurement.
{"formula": "SiS2", "space_group": "I-42d", "property": "point defect", "of": {"defect": "F on S's site"}, "method": {"name": "DD-RSH-CAM supercell at one k-point, with the atoms held where r²SCAN left them after a search in PBEsol, and corrected for its size", "program": "VASP 6.6.1, with our DFT code for the band gap and the permittivities, and pydefect 0.10.1 for the correction", "known_error": "Seventeen donors' levels were 0.19 eV from measured ones on average, but the six deeper than 0.1 eV were 0.4 off and the worst 1.7."}, "notes": ["Charges from +1 to −3 were calculated, in a supercell of 48 atoms whose images lie 11.1 Å apart. There, at one mean-value k-point, away from Γ, VASP relaxed 17 defect structures with PBEsol, and then, with r²SCAN, the best at each charge that the defect held. A relaxation stops, often at its first step in the second functional, once it is predicted to gain under 4 meV more in the first or 8 meV in the second, and that gain is counted. One that runs out of steps may have up to 50 meV left. The size correction (after Kumagai and Oba) uses a static permittivity of 6.7 to 7.7 by axis.", "Only the nearest neighbours are listed, so longer bonds may be left out.", "The remaining notes are on the crystal's structure and ground state.", "The measured crystal that matches it was made under high pressure, and may be only metastable at normal pressure.", "A real form can lie above another if it is made at high pressure or temperature. DFT can also misrank two forms, as r²SCAN puts rutile above anatase, and hcp Co above bcc.", "The gap in r²SCAN is typically 20 to 30% too narrow, by our tests."], "caution": "Some of these results are doubtful; see the notes after them.", "structure": {"cell": {"a": 5.553, "c": 8.7}, "sites": [["Si", "4a", 0, 0, 0], ["S", "8d", 0.2177, 0.25, 0.125]], "relaxed_in": "r²SCAN", "starting_structure": "a measured one from the Crystallography Open Database"}, "values": {"host_band_gap_eV": 4.9, "stable_charges": [1, 0, -1, -2, -3], "transition_levels": [{"charges": "+1/0", "above_valence_band_eV": 2.42, "below_conduction_band_eV": 2.49}, {"charges": "0/-1", "above_valence_band_eV": 3.52, "below_conduction_band_eV": 1.39}, {"charges": "-1/-2", "above_valence_band_eV": 4.72, "below_conduction_band_eV": 0.19}, {"charges": "-2/-3", "above_valence_band_eV": 4.89, "below_conduction_band_eV": 0.01}]}, "ground_state": {"method": "r²SCAN", "program": "our DFT code", "energy_above_hull_meV_per_atom": 22, "magnetic_order": "none"}, "notes_on_the_results": {"notes": ["VASP then ran DD-RSH-CAM on five of the defect's structures and on the perfect cell, with the atoms held. Those are the states that were stable in r²SCAN or might become so, and the hybrid hasn't tested any other charge. The valence-band top is the perfect cell's highest level, moved by r²SCAN's step from its k-point to the true top, and the gap of 4.9 eV is DD-RSH-CAM's by our DFT code. DD-RSH-CAM's share of exact exchange falls from 100% at short range to 21% at long range, which is the inverse of the crystal's electronic permittivity, and is half way between at 0.4 Å.", "As the Fermi level rises through the gap, the defect's charge goes from +1 to 0, then −1, then −2, then −3. (+1/0) lies 2.42 eV above the valence-band top and 2.49 eV below the conduction-band bottom. (0/−1) lies 3.52 eV above the valence-band top and 1.39 eV below the conduction-band bottom. (−1/−2) lies 4.72 eV above the valence-band top and 0.19 eV below the conduction-band bottom. (−2/−3) lies 4.89 eV above the valence-band top and 0.01 eV below the conduction-band bottom.", "Counting from the valence-band top, the study from r²SCAN's energies, in HSE06's gap of 4.2 eV, has (+1/0) at 2.04 eV; (0/−1) at 2.99 eV. That puts (+1/0) 2.16 eV and (0/−1) 1.21 eV below HSE06's conduction-band bottom.", "At a charge of +1, it has 2 Si at 1.85 to 1.88 Å, where S had 2 Si at 2.14 Å, and lies 0.8 Å off the site. At a charge of 0, with one unpaired electron and 55% of the atoms' spin on one Si, it has 1 Si at 1.62 Å, where S had 2 Si at 2.14 Å (of which 1 Si is now 2.79 Å away), and lies 0.8 Å off the site. At a charge of −1, it has 1 Si at 1.66 Å, where S had 2 Si at 2.14 Å (of which 1 Si is now 2.80 Å away), and lies 1.1 Å off the site. At a charge of −2, with one unpaired electron and 75% of the atoms' spin on two Si and one S, it has 1 Si at 1.66 Å, where S had 2 Si at 2.14 Å (of which 1 Si is now 3.36 Å away), and lies 1.1 Å off the site, and one S atom has moved 1.4 Å towards the defect's site. At a charge of −3, it has 1 Si at 1.65 Å, where S had 2 Si at 2.14 Å (of which 1 Si is now 3.44 Å away), and lies 1.1 Å off the site, and one S atom has moved 1.4 Å towards the defect's site.", "At a charge of 0, DD-RSH-CAM leaves a force of 1.4 eV/Å, net of any in the perfect cell, on an atom, so that state might gain up to some tenths of an eV by relaxing.", "That near the conduction-band bottom, and at so high a charge, (−1/−2) and (−2/−3) may not lie in the gap at all, given the error of the correction for the cell's size.", "The charge −2 is stable by only 0.08 eV, which is within this method's error, so it may not be stable at all.", "The remaining notes are on the crystal's structure and ground state.", "The crystal lies 22 meV per atom above another structure of this formula, one built by analogy with a form of GeS₂, in space group P2_1/c, whose strongest bonds, judged by their lengths, form layers."]}, "run_times": {"this_property": ["Our DFT code, r²SCAN DFPT permittivity and Born charges with their ground state (6 atoms, 75 k-points, further k-points of its own for the field's response): 9 s on 4 vCPUs (AMD EPYC).", "Our DFT code, RPA@r²SCAN dielectric matrix at one q-point with its ground state (6 atoms, 4 k-points, 1,204 empty bands, 150 eV screening cutoff): 11 s on 16 vCPUs (AMD EPYC).", "Our DFT code, DD-RSH-CAM single point (6 atoms, 75 k-points): 11 s on 16 vCPUs (AMD EPYC).", "Our DFT code, DD-RSH-CAM's screened stand-in single point with band energies (6 atoms, 75 k-points, bands at 2 k-points): 20 s on 16 vCPUs (AMD EPYC).", "Our DFT code, r²SCAN single point (6 atoms, 75 k-points): 5 s on 4 vCPUs (AMD EPYC).", "Our DFT code, HSE06 single point with band energies (6 atoms, 75 k-points, bands at 2 k-points): 17 s on 16 vCPUs (AMD EPYC).", "Our DFT code, r²SCAN single point with band energies (6 atoms, 128 k-points, bands at 4 k-points): 5 s on 4 vCPUs (AMD EPYC).", "Our DFT code, r²SCAN DFPT Γ-point phonons, permittivity and Born charges with their ground state (6 atoms, 75 k-points, further k-points of its own for the field's response): 19 s on 4 vCPUs (AMD EPYC).", "pydefect, finite-size charge corrections, 22 runs: 2 to 3 s each on 4 vCPUs (Intel Xeon), summing to 46 s.", "Its runs, timed or not, include those on the perfect crystal, and the semilocal search for the defect's structures."]}}